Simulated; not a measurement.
{"formula": "CdSO4", "space_group": "Pmn2_1", "property": "lattice thermal conductivity", "of": {"temperature_K": 300}, "method": {"name": "the phonons' Boltzmann equation with three-phonon, four-phonon and isotope scattering, and wave-like tunnelling between branches, on forces from r²SCAN", "program": "The DFT code, and phono3py 4.13, with our own scripts for the force constants, the four-phonon rates and the isotopes' scattering", "known_error": "In our test of r²SCAN near 300 K on 7 crystals with such strongly damped phonons, it was typically a factor of 1.4 from the measured value, and mostly too low. Our first tests had four-phonon rates from the quartic constants alone. With this record's method, on r²SCAN's or r²SCAN+rVV10's forces from the DFT code, 68 crystals' conductivities near 300 K lay a median of 12% above their measured values, and missed them by a factor of 1.3 on average. Most of those have no molecular ion."}, "notes": ["The conductivity is a mean over directions, for the perfect lattice as it is at 0 K, whether or not that survives to this temperature.", "The force constants were fitted to the forces in 118 randomly displaced supercells, with Born charges found by perturbation theory with r²SCAN.", "The strongest bonds set the cubic forces' share, which says little of a loosely held atom.", "The carriers' medians are weighted by the heat that each mode carries, and that of the free path needn't be the product of the other two. These medians follow whichever modes still carry the heat, so more scattering can raise them.", "Branches are counted from the lowest at each wavevector.", "The phonons' mesh has 847 wavevectors, and a listed mode's share of the heat is that of all its equivalent wavevectors together. The modes nearest Γ also stand for the longer waves that the mesh misses, so their shares, and those of the lowest frequencies, depend on the mesh. The four-phonon rates are sampled at random, so the lifetime and share of a mode that is scattered mostly that way can be far off.", "Tunnelling between branches is in the conductivity, and is left out of the shares of the heat and of the medians.", "An element's sites are numbered in the order in which the structure lists them.", "Wavevectors q are in the reciprocal axes of the conventional cell.", "The remaining notes are on the crystal's structure and ground state.", "The gap in r²SCAN is typically 20 to 30% too narrow, by our tests."], "caution": "Some of these results are doubtful; see the notes after them.", "structure": {"cell": {"a": 6.578, "b": 4.712, "c": 4.741}, "sites": [["Cd", "2a", 0, 0.1389, 0], ["S", "2a", 0, 0.666, 0.478], ["O", "2a", 0, 0.3593, 0.4181], ["O", "2a", 0, 0.7005, 0.7879], ["O", "4b", 0.1796, 0.8066, 0.3478]], "relaxed_in": "r²SCAN", "starting_structure": "a measured one from the Crystallography Open Database"}, "values": {"conductivity_W_per_m_K": 1.6, "conductivity_by_axis_W_per_m_K": {"a": 1.7, "b": 1.6, "c": 1.6}, "isotopically_pure_conductivity_W_per_m_K": 1.6, "conductivity_in_100_nm_grains_W_per_m_K": 1.4, "conductivity_by_axis_within_one_100_nm_grain_W_per_m_K": {"a": 1.5, "b": 1.4, "c": 1.3}, "frequency_below_which_heat_is_carried_in_100_nm_grains_cm-1": {"50%": 74, "90%": 158}, "percent_of_heat_by_the_lowest_three_branches_in_100_nm_grains": 53, "lattice_thermal_diffusivity_mm2_per_s": 0.72, "isochoric_heat_capacity_MJ_per_m3_K": 2.26, "heat_carriers": {"median_free_path_nm": null, "median_speed_km_per_s": 2.2, "median_lifetime_ps": null, "percent_of_heat_capacity_that_carries_half_the_heat": null}, "frequency_below_which_heat_is_carried_cm-1": {"50%": 64, "90%": 146}, "percent_of_heat_by_frequency_cm-1": {"0 to 25": 20, "25 to 50": 24, "50 to 75": 14, "75 to 100": 21, "100 to 125": 8, "125 to 150": 4, "150 to 175": 2, "175 to 200": 2, "200 to 225": 0, "225 to 250": 2, "over 250": 4}, "percent_of_heat_by_branch": {"1": 21, "2": 14, "3": 25, "4": 11, "5": 9, "6": 4, "7 to 36": 17}, "modes_that_carry_the_most_heat": [{"branch": 3, "at": "q = (1/7, 0, 1/11)", "equivalent_wavevectors": 4, "frequency_cm-1": 50, "speed_km_per_s": 4.8, "lifetime_ps": null, "percent_of_heat": null}, {"branch": 1, "at": "q = (1/7, 0, 1/11)", "equivalent_wavevectors": 4, "frequency_cm-1": 19, "speed_km_per_s": 3.4, "lifetime_ps": null, "percent_of_heat": null}, {"branch": 3, "at": "q = (0, 0, 1/11)", "equivalent_wavevectors": 2, "frequency_cm-1": 32, "speed_km_per_s": 4.6, "lifetime_ps": null, "percent_of_heat": null}, {"branch": 1, "at": "q = (0, 1/11, 0)", "equivalent_wavevectors": 2, "frequency_cm-1": 15, "speed_km_per_s": 2.3, "lifetime_ps": null, "percent_of_heat": null}, {"branch": 2, "at": "q = (1/7, 0, 0)", "equivalent_wavevectors": 2, "frequency_cm-1": 18, "speed_km_per_s": 2.4, "lifetime_ps": null, "percent_of_heat": null}, {"branch": 1, "at": "q = (1/7, 0, 0)", "equivalent_wavevectors": 2, "frequency_cm-1": 16, "speed_km_per_s": 2.1, "lifetime_ps": null, "percent_of_heat": null}, {"branch": 1, "at": "q = (0, 0, 1/11)", "equivalent_wavevectors": 2, "frequency_cm-1": 12, "speed_km_per_s": 1.9, "lifetime_ps": null, "percent_of_heat": null}, {"branch": 1, "at": "q = (0, 1/11, 1/11)", "equivalent_wavevectors": 4, "frequency_cm-1": 19, "speed_km_per_s": 2.1, "lifetime_ps": null, "percent_of_heat": null}], "heat_capacity_weighted_anharmonic_linewidth_percent_of_frequency": 4.4, "cubic_forces_at_classical_thermal_displacements_percent_of_harmonic": 13, "four_phonon_percent_of_heat_carrying_phonons_scattering": 18, "tunnelling_percent_of_conductivity": 17}, "ground_state": {"method": "r²SCAN", "program": "dft", "energy_above_hull_meV_per_atom": 0, "magnetic_order": "none"}, "notes_on_the_results": {"notes": ["The isotopes' scattering is by Tamura's formula, with each atom's density of modes from our own sum over 27,777 wavevectors, in place of phono3py's widths.", "The four-phonon rates are our own sum of the golden rule. Beside the quartic constants, their amplitude has the cubic ones in second order, which cancel much of the quartic term where stiff bonds swing.", "Resonances, which the three-phonon rates already count, are subtracted from the four-phonon ones, and a rate that then falls below zero is set to zero.", "In a piezoelectric crystal single modes' lifetimes are sensitive to the dynamical quadrupoles, which are left out. So the listed modes have no lifetimes or shares of the heat, and only the speed is given for the carriers.", "The conductivity would be 20% higher without four-phonon scattering, and unchanged in the relaxation-time approximation.", "Our own correction for the longest sound waves, which phono3py's mesh samples poorly, gives 10% of the conductivity.", "The grains' walls are taken to scatter every phonon. The conductivity in grains includes 0.27 W/(m K) of tunnelling, which was calculated again with the walls' scattering added to the modes' widths. The values by axis within one grain include tunnelling.", "Tunnelling isn't calculated again for the mean values without four-phonon scattering and with one isotope of each element, but is held at 0.27 W/(m K).", "By the fitted force constants, the lowest optical mode at Γ is 64 cm⁻¹, moving the atoms mostly along b, with 87% of its kinetic energy on Cd; and the lowest mode of the waves that double the cell, at q = (1/2, 1/2, 1/2), is 36 cm⁻¹, with 73% of its kinetic energy on Cd and 23% on O (11% on O1 and 10% on O2). Under 40 cm⁻¹ the fit can be off by tens of cm⁻¹, and can hide a weak instability. A mode can be low because its atoms are heavy, so these shares needn't show which atom is held most loosely.", "At 300 K its phonons are strongly damped. Heat then also shifts their frequencies, which is left out, and can change the value by a third or more.", "A separate calculation of its harmonic spectrum, by frozen waves, found no imaginary mode at its own wavevectors."]}, "run_times": {"this_property": ["Drawing of randomly displaced supercells: 1 s on 4 vCPUs (AMD EPYC).", "r²SCAN single point, 26 runs: from 8 s to 12 s (both of those: 60 atoms, 2×2×2 k-mesh) on 16 vCPUs (AMD EPYC), summing to 4.3 min.", "r²SCAN single point, 96 runs: from 9 s (36 atoms, 2×2×2 k-mesh) to 24 s (60 atoms, 6 k-points) on 4 vCPUs (AMD EPYC), summing to 26 min.", "r²SCAN DFPT permittivity and Born charges with their ground state (12 atoms, 72 k-points, further k-points of its own for the field's response): 11 s on 16 vCPUs (AMD EPYC).", "phono3py and our own script, phonon Boltzmann transport with three-phonon scattering and randomly sampled four-phonon processes, after a fit of force constants to given forces (12 atoms, 847 three-phonon q-points): 13 min on 16 vCPUs (AMD EPYC).", "Together these used 6.3 vCPU-hours."]}}